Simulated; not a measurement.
{"formula": "Sr2Pd2Al", "space_group": "Fdd2", "property": "surface energy and work function", "of": {"face": "(1 1 1)", "terminations": ["half a plane of SrPd, with Sr at 0.77 Å beneath it as cut", "half a plane of SrPd, with Sr at 0.41 Å beneath it as cut"]}, "method": {"name": "r²SCAN on a slab", "program": "dft", "known_error": "In our r²SCAN tests, work functions were 0.2 eV too low on average and up to 0.7 (37 faces of 16 crystals), and five elements' mean surface energies within 21% of measurement; compounds' are untested."}, "notes": ["The surface stress is rough: in our test on one face of a metal, it went from 0.8 to 1.9 N/m with the mesh and the thickness.", "The cut leaves half of one plane on each side, and a face that ends in a whole plane can have very different values.", "The slab's two sides differ, so its energy and stress are their means, and any pair of numbers is in the order of the terminations.", "The slab is bare and stoichiometric. A learned potential (PET-OMat) chose its cut and starting positions, from which r²SCAN relaxed it, with its middle held. A reconstruction may have been missed, and no other thickness was tried."], "values": {"mean_surface_energy_J_per_m2": 0.81, "work_function_eV": [2.46, 2.42], "mean_tensile_surface_stress_averaged_over_directions_N_per_m": 0.8, "outer_atoms_move_out_from_slab_middle_A": [{"Pd": -0.35, "Sr": -0.01}, {"Pd": -0.32, "Sr": -0.12}]}, "structure": {"cell": {"a": 10.397, "b": 15.699, "c": 6.044}, "sites": [["Sr", "16b", 0.082, 0.2008, 0], ["Pd", "16b", 0.0899, 0.1284, 0.4914], ["Al", "8a", 0, 0, 0.2781]], "relaxed_in": "r²SCAN", "starting_structure": "a measured one from the Crystallography Open Database", "slab": {"atoms": 60, "thickness_A": 14.9, "surface_cell": {"a": 9.41, "b": 11.19, "gamma": 70.8}}}, "ground_state": {"method": "r²SCAN", "program": "dft", "energy_above_hull_meV_per_atom": 0, "magnetic_order": "none"}, "notes_on_the_results": {"notes": ["The cut breaks 16.1 Sr–Pd (3.16 to 3.34 Å), 12.1 Sr–Al (3.43 to 3.72 Å), 11.1 Sr–Sr (3.80 to 3.83 Å), 2.0 Pd–Al (2.54 to 2.57 Å) and 2.0 Pd–Pd (3.01 Å) bonds per nm², for the two new faces together.", "Another cut of this face gives 0.78 J/m², as the mean of its two sides."]}, "run_times": {"this_property": ["The learned potential PET-OMat, first guess at the structure, which DFT may not use (10 atoms): 7 s on 4 vCPUs (Intel Xeon).", "The learned potential PET-OMat, screening and relaxations of candidate slabs, 3 runs (at most 112 atoms): from 40 s (1 face) to 6.3 min (13 faces) on 16 vCPUs (AMD EPYC), summing to 8.2 min.", "r²SCAN relaxation in a fixed cell, 7 runs (cell with vacuum): from 69 s (30 atoms, 30 k-points, 5 steps) to 4.8 min (60 atoms, 16 k-points, 5 steps) on 16 vCPUs (Intel Xeon), summing to 18 min.", "r²SCAN single point, 14 runs: from 18 s (10 atoms, 9×9×9 k-mesh) to 4.2 min (60 atoms, 35 k-points, cell with vacuum) on 16 vCPUs (Intel Xeon), summing to 26 min.", "Together these used 14 vCPU-hours.", "These runs were for 7 cuts of its faces together."]}}